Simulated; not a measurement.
{"formula": "LiBa4CuO4(CO3)2", "space_group": "I-42m", "property": "elastic stiffness", "method": {"name": "r²SCAN, from the stresses under strains of about 1% with the atoms relaxed, at 0 K", "program": "dft", "known_error": "In our tests of r²SCAN on semiconductors and insulators without moments, the bulk modulus was typically 6% from the measured one (167 crystals), and the shear modulus 4%, mostly too high (57)."}, "notes": ["The constants are the independent ones, in Voigt's notation, with x along a and y in the plane of a and b.", "The first three moduli are a polycrystal's, as Hill's means of Reuss's and Voigt's bounds, and they give the sound speeds and the Debye temperature. The hydrostatic bulk modulus is a single crystal's, in the limit of zero pressure. The minimum conductivity is Cahill's estimate of what vibrations alone would carry in the same solid fully disordered, at high temperature, and isn't the crystal's.", "An elastically stable crystal can still have unstable vibrations.", "The remaining notes are on the crystal's structure and ground state.", "In our tests on oxides and fluorides of Cu or Ag that is beyond divalent, the gap in r²SCAN was typically 45 to 65% narrower than HSE06's, which may itself be too wide."], "values": {"bulk_modulus_GPa": 76.7, "shear_modulus_GPa": 37.0, "young_modulus_GPa": 95.7, "poisson_ratio": 0.29, "elastically_stable": true, "elastic_constants_GPa": {"C11": 148, "C12": 37.2, "C13": 49.6, "C33": 123, "C44": 29.4, "C66": 37.5}, "density_g_per_cm3": 5.27, "hydrostatic_bulk_modulus_GPa": 76.7, "bulk_modulus_bounds_GPa": [76.7, 76.8], "shear_modulus_bounds_GPa": [36.0, 38.1], "universal_anisotropy_index": 0.28, "bulk_over_shear_modulus": 2.07, "young_moduli_along_x_y_z_GPa": [126, 126, 95.9], "linear_compressibilities_along_x_y_z_per_TPa": [4.11, 4.11, 4.84], "longitudinal_sound_speed_km_per_s": 4.89, "transverse_sound_speed_km_per_s": 2.65, "mean_sound_speed_km_per_s": 2.96, "debye_temperature_K": 365, "minimum_lattice_thermal_conductivity_W_per_m_K": 0.97}, "structure": {"cell": {"a": 5.761, "c": 15.256}, "sites": [["Li", "2a", 0, 0, 0], ["Ba", "8h", 0, 0.5, 0.1178], ["Cu", "2b", 0, 0, 0.5], ["C", "4e", 0, 0, 0.2262], ["O", "4e", 0, 0, 0.1409], ["O", "8i", 0.1381, 0.1381, 0.2666], ["O", "8i", 0.2269, 0.2269, 0.5015]], "relaxed_in": "r²SCAN", "starting_structure": "a calculated one from the Materials Project"}, "ground_state": {"method": "r²SCAN", "program": "dft", "energy_above_hull_meV_per_atom": 0, "magnetic_order": "none"}, "run_times": {"this_property": ["r²SCAN relaxation in a fixed cell for the elastic constants, 5 runs (18 atoms, 75 k-points): from 8 s (1 step) to 33 s (8 steps) on 16 vCPUs (AMD EPYC), summing to 1.8 min."]}}